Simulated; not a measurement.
{"formula": "MgAgAu2", "space_group": "I4/mmm", "property": "electric field gradients and quadrupole couplings", "method": {"name": "r²SCAN", "program": "dft", "known_error": "These runs use's own PAW data, which differ from the ground state's."}, "notes": ["The gradients are for atoms at rest. Vzz is the tensor's principal value of largest size. A coupling is the size of eQVzz/h, for the isotope's tabulated quadrupole moment Q (Stone, IAEA, INDC(NDS)-0833, 2021).", "Spin–orbit coupling is left out, which can move the gradients at and beside Au. In our tests it moved some heavy elements' by next to nothing, and Bi's in Bi₂Se₃ by over half."], "caution": "Some of these results are doubtful; see the notes after them.", "values": {"sites": {"Mg": {"Vzz_1e21_V_per_m2": -0.15, "asymmetry": 0.0, "isotope": "25Mg", "quadrupole_coupling_size_MHz": 0.733, "highest_NQR_line_MHz": 0.22}, "Ag": {"Vzz_1e21_V_per_m2": -4.23, "asymmetry": 0.0}, "Au": {"Vzz_1e21_V_per_m2": 6.36, "asymmetry": 0.0, "Vzz_axis": "along c", "isotope": "197Au", "quadrupole_coupling_size_MHz": 84.2, "highest_NQR_line_MHz": 42.1}}}, "structure": {"cell": {"a": 4.181, "c": 7.927}, "sites": [["Mg", "2a", 0, 0, 0], ["Ag", "2b", 0, 0, 0.5], ["Au", "4d", 0, 0.5, 0.25]], "relaxed_in": "r²SCAN", "starting_structure": "a calculated one from the Open Quantum Materials Database"}, "ground_state": {"method": "r²SCAN", "program": "dft", "energy_above_hull_meV_per_atom": 5, "magnetic_order": "none"}, "notes_on_the_results": {"notes": ["At Au, a coarser mesh of k-points changes the gradient by 7%.", "By Löwdin's projections in the DFT code, Au's d orbitals hold 9.81 electrons, and dxy + dx²−y² − (dxz + dyz)/2 − dz² is −0.01, with z along the axis of Vzz. These counts move charge from anions to cations, so they compare only between sites with like neighbours, and to about 0.03 electron. A positive imbalance makes Vzz more positive, but uneven p orbitals, which aren't counted, often outweigh it.", "The gradient at Au is less sure than the known error says. Those of linear gold(I) were 11 to 38% too small, and those of square-planar gold(III) up to 1.9 mm/s off, most of all where the measured one is near zero.", "At Mg and Ag, a coarser mesh of k-points may change the gradient by up to a quarter, or by 0.04 × 10²¹ V/m² where it is small."]}, "run_times": {"this_property": ["r²SCAN single point with electric field gradients (4 atoms, 16,000 k-points): 80 s on 4 vCPUs (Intel Xeon).", "r²SCAN single point with electric field gradients on a coarser k-mesh as a check (4 atoms, 5,488 k-points): 62 s on 4 vCPUs (Intel Xeon).", "r²SCAN single point (4 atoms, 3,456 k-points): 21 s on 4 vCPUs (AMD EPYC).", "Together these used 11 vCPU-minutes."]}}